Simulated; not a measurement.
{"formula": "ScVO4", "space_group": "I4_1/amd", "property": "point defect", "of": {"defect": "V on Sc's site"}, "method": {"name": "DD-RSH-CAM supercell at one k-point, with the atoms relaxed from where r²SCAN left them after a search in PBEsol, and corrected for its size, with r²SCAN's changes of energy in a larger supercell of 192 atoms", "program": "VASP 6.6.1, with our DFT code for the band gap and the permittivities, and pydefect 0.10.1 for the correction", "known_error": "This sort of defect wasn't checked systematically, but donors' levels deeper than 0.1 eV were 0.4 eV from measured ones on average, and anion vacancies' 0.2 eV; those tests had no larger supercell and no relaxation in the hybrid."}, "notes": ["Charges from +2 to 0 were calculated, in a supercell of 72 atoms whose images lie 9.6 Å apart. There, at one mean-value k-point, away from Γ, VASP relaxed 13 defect structures with PBEsol, and then, with r²SCAN, the best at each charge that the defect held. A relaxation stops, often at its first step in the second functional, once it is predicted to gain under 4 meV more in the first or 8 meV in the second, and that gain is counted. One that runs out of steps may have up to 50 meV left. The size correction (after Kumagai and Oba) uses a static permittivity of 13 to 28 by axis.", "Only the nearest neighbours are listed, so longer bonds may be left out.", "The remaining notes are on the crystal's structure and ground state.", "In our tests on thirteen oxides of pentavalent V, the gap in r²SCAN was from 13% narrower than the measured one to 30% wider, and more often wider."], "caution": "Some of these results are doubtful; see the notes after them.", "values": {"host_band_gap_eV": 5.64, "stable_charges": [2, 1, 0], "further_charges_may_be_stable": true, "transition_levels": [{"charges": "+2/+1", "above_valence_band_eV": 1.04, "below_conduction_band_eV": 4.6}, {"charges": "+1/0", "above_valence_band_eV": 1.9, "below_conduction_band_eV": 3.74}], "capture_of_a_carrier": {"charge_before": 1, "captures": "electron", "zero_phonon_line_eV": 3.74, "relaxation_energy_eV": 1.07, "mean_phonon_energy_meV": 97, "huang_rhys_factor": null, "classical_barrier_to_nonradiative_capture_eV": 1.66, "emission_peak_if_radiative_eV": 2.67, "emission_width_at_300_K_eV": 0.78}}, "structure": {"origin_choice": 2, "cell": {"a": 6.781, "c": 6.116}, "sites": [["Sc", "4a", 0, 0.75, 0.125], ["V", "4b", 0, 0.25, 0.375], ["O", "16h", 0, 0.0571, 0.197]], "relaxed_in": "r²SCAN", "starting_structure": "a measured one from the Crystallography Open Database"}, "ground_state": {"method": "r²SCAN", "program": "our DFT code", "energy_above_hull_meV_per_atom": 0, "magnetic_order": "none"}, "notes_on_the_results": {"notes": ["VASP then relaxed the perfect cell and three of the defect's structures in DD-RSH-CAM, on the same lattice. The perfect cell's atoms moved by up to 0.02 Å, which gained 0.58 eV, and the defect's structures were given the same moves beforehand. The valence-band top is the perfect cell's highest level, moved by r²SCAN's step from its k-point to the true top. The gap of 5.64 eV is DD-RSH-CAM's by our DFT code on r²SCAN's structure, plus the 0.19 eV by which relaxing widened it at the cell's k-point. DD-RSH-CAM's share of exact exchange falls from 100% at short range to 21% at long range, which is the inverse of the crystal's electronic permittivity, and is half way between at 0.3 Å. Where a band edge is made of d levels whose shell isn't full, DD-RSH-CAM's gap can be far too wide: by 1 to 3 eV in the monoxides from MnO to NiO (Liu et al., 2020, J. Phys.: Condens. Matter 32, 015502). In our tests it is 0.7 eV too wide in TiO₂, whose shell is empty, and in LiCoO₂, whose cobalt has no moment, it is 6.5 eV where HSE06 gives 4.2.", "With r²SCAN, VASP also relaxed the states that are stable or nearly so in a larger supercell, of 192 atoms whose images lie 13.6 Å apart, and corrected them likewise. That changed their energies by +0.18 eV at +2, +0.05 eV at +1 and −0.03 eV at 0. DD-RSH-CAM wasn't run in that cell, and its energies at those charges are given the same changes. A still larger cell might move a level by up to as much again, either way.", "As the Fermi level rises through the gap, the defect's charge goes from +2 to +1, then 0. (+2/+1) lies 1.04 eV above the valence-band top and 4.60 eV below the conduction-band bottom. (+1/0) lies 1.90 eV above the valence-band top and 3.74 eV below the conduction-band bottom. No negative state was found to be stable in the gap.", "Counting from the valence-band top, the study from r²SCAN's energies, in HSE06's gap of 4.2 eV, has (+2/+1) at 1.54 eV; (+1/0) at 2.25 eV. That puts (+2/+1) 2.62 eV and (+1/0) 1.91 eV below HSE06's conduction-band bottom.", "At a charge of +2, it has 6 O at 1.75 to 2.30 Å, where Sc had 8 O at 2.15 to 2.37 Å (of which 2 O are now 2.64 to 2.74 Å away). At a charge of +1, with one unpaired electron and 84% of the atoms' spin on one V, it has 7 O at 1.88 to 2.23 Å, where Sc had 8 O at 2.15 to 2.37 Å (of which 1 O is now 2.99 Å away). At a charge of 0, with two unpaired electrons and 95% of the atoms' spin on one V, it has 7 O at 2.00 to 2.25 Å, where Sc had 8 O at 2.15 to 2.37 Å (of which 1 O is now 2.90 Å away).", "The defect's own relaxation in DD-RSH-CAM gained 0.26 eV at +2, 0.04 eV at +1 and 0.04 eV at 0.", "At a charge of +1 the defect can capture an electron from the conduction-band bottom, which frees 3.74 eV. The atoms then move, by 5.2 amu^½ Å in mass-weighted distance, and give 1.07 eV to phonons, so the emission peaks at 2.67 eV. Of that relaxation, 0.32 eV is the correction for the cell's size, mostly for the ions' polarisation beyond it. The motion and its forces are only those within the cell. By the forces that set off that motion, the phonons' mean energy is 97 meV, and so the Huang–Rhys factor is 11. That makes the band 0.76 eV wide at half its height in the cold, and 0.78 eV at 300 K. The two states' parabolas cross 1.7 eV up, which is the classical barrier to capture without light. Any error in DD-RSH-CAM's gap passes into these energies. Stiff modes rule the phonons' mean energy, and far softer ones the atoms' motion, so that Huang–Rhys factor can't be trusted. This isn't the light of a transition within V's own d or f shells, which wasn't calculated. This hybrid's light wasn't checked against measurement.", "Where V has a partly filled d or f shell, its levels are less sure, since its starting structures and spins are r²SCAN's, and a hybrid too can misplace such a shell. No run was made at a negative charge, since the search stops where PBEsol shows no level of the defect's own for more electrons, so such a state isn't ruled out."]}, "run_times": {"this_property": ["Our DFT code, r²SCAN DFPT permittivity and Born charges with their ground state (12 atoms, 4×4×4 k-mesh, further k-points of its own for the field's response): 9 s on 4 vCPUs (Intel Xeon 6975P-C).", "Our DFT code, RPA@r²SCAN dielectric matrix at one q-point with its ground state (12 atoms, 4 k-points, 1,262 empty bands, 150 eV screening cutoff): 22 s on 16 vCPUs (AMD EPYC).", "Our DFT code, DD-RSH-CAM single point (12 atoms, 32 k-points): 17 s on 16 vCPUs (AMD EPYC).", "Our DFT code, r²SCAN single point (12 atoms, 4×4×4 k-mesh): 4 s on 4 vCPUs (Intel Xeon).", "Our DFT code, HSE06 single point (12 atoms, 32 k-points): 7 s on 16 vCPUs (AMD EPYC).", "Our DFT code, r²SCAN single point with band energies (12 atoms, 5×5×5 k-mesh, bands at 4 k-points): 4 s on 4 vCPUs (Intel Xeon).", "Our DFT code, r²SCAN DFPT Γ-point phonons, permittivity and Born charges with their ground state (12 atoms, 4×4×4 k-mesh, further k-points of its own for the field's response): 4 s on one H100 GPU.", "pydefect, finite-size charge corrections, 13 runs: 2 to 9 s each on 4 vCPUs, summing to 37 s.", "Its runs, timed or not, include those on the perfect crystal, and the semilocal search for the defect's structures."]}}